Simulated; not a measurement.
{"formula": "Fe2CoPt9", "space_group": "P4/mmm", "property": "relaxed structure and formation energy", "method": {"name": "r²SCAN", "program": "our DFT code", "known_error": "On magnetic metals in our tests, it missed measured formation enthalpies by 0.08 eV per atom and volumes by 2% on average. Its competing phases and elements may have used any of our builds. Put on one zero, their energies agreed within 0.13 meV per atom in nine of ten, but about one magnetic run in fifty ended in another state."}, "notes": ["A learned potential took the relaxation's first steps, and DFT finished it. No distortion of lower symmetry was looked for, except any that an order of spins or orbitals brings, so the crystal may be unstable against one.", "The values with spin–orbit coupling rest on a further run, with no atom moved and the spins started along c. All the others leave it out. In our tests on six compounds, our DFT code and VASP differed by 0.01 eV per atom on average in the coupling's effect on the formation energy.", "The hull is built from a list of measured and predicted phases of these elements, in the same method. Most of those were relaxed by a learned potential and then loosely by DFT, which in a few left the potential's cell as it was.", "In our tests the cohesive energies of 22 transition metals missed by 0.4 eV per atom on average, and a compound carries its elements' errors in proportion.", "The states at the Fermi level are averaged over about 0.1 eV.", "A label such as Pt1 counts that element's sites, in the structure's order.", "The formation energy is relative to ferromagnetic bcc Fe, ferromagnetic fcc Co (lower in r²SCAN than its usual form) and fcc Pt.", "Our list of phases has no other structure of this formula, so none was compared.", "r²SCAN puts the magnetic metals Cr, Fe and Co too low in energy beside many of their compounds, so one that has been made can seem unstable, most of all where that element is among its competing phases. In our tests, the formation energies of CoSb, Co₂P, Zr₂Co, HfCo₂, FeGe, FeSi and Cr₃Si lay about 0.1 to 0.2 eV per atom above measured ones, but those of Pt's alloys with Cr or Fe (CrPt₃, FePt, FePt₃ and Fe₃Pt) lay about as far below.", "r²SCAN can give a metal moments that are too large, or that the real one lacks, and can choose the wrong order."], "caution": "Some of these results are doubtful; see the notes after them.", "structure": {"cell": {"a": 3.874, "c": 11.661}, "sites": [["Fe", "2g", 0, 0, 0.3305], ["Co", "1a", 0, 0, 0], ["Pt", "1c", 0.5, 0.5, 0], ["Pt", "2e", 0, 0.5, 0.5], ["Pt", "2h", 0.5, 0.5, 0.3337], ["Pt", "4i", 0, 0.5, 0.1668]], "relaxed_in": "r²SCAN", "before_relaxation": {"source": "a calculated one from the Alexandria database", "space_group": "P4/mmm", "cell": {"a": 3.914, "c": 11.667}, "sites": [["Fe", "2g", 0, 0, 0.3297], ["Co", "1a", 0, 0, 0], ["Pt", "1c", 0.5, 0.5, 0], ["Pt", "2e", 0, 0.5, 0.5], ["Pt", "2h", 0.5, 0.5, 0.3336], ["Pt", "4i", 0, 0.5, 0.1659]]}}, "values": {"formation_energy_eV_per_atom": -0.245, "energy_above_hull_meV_per_atom": 0, "cohesive_energy_eV_per_atom": 5.68, "band_gap_eV": 0.0, "states_at_fermi_level_per_eV_per_atom": 0.77, "unenhanced_sommerfeld_coefficient_mJ_per_K2_per_mol_of_atoms": 1.81, "density_g_per_cm3": 18.27, "volume_Å3_per_atom": 14.59, "magnetic_order": "antiferromagnetic", "kind_of_order_is_decided_in_this_method": true, "net_moment_μB_per_formula_unit": 0.0, "formation_energy_with_spin_orbit_eV_per_atom": -0.225, "band_gap_with_spin_orbit_eV": 0.0, "states_at_fermi_level_with_spin_orbit_per_eV_per_atom": 0.81, "dimensions_of_bonding": 3, "is_polar": false, "nearest_neighbours_Å": {"Fe–Pt": 2.72, "Co–Pt": 2.74, "Pt–Pt": 2.74}, "neighbours": {"Fe": "12 Pt (4 at 2.72, 4 at 2.74 and 4 at 2.77 Å) [cuboctahedron]", "Co": "12 Pt (4 at 2.74 and 8 at 2.75 Å) [cuboctahedron]", "Pt1": "4 Co at 2.74 Å and 8 Pt at 2.75 Å [cuboctahedron]", "Pt2": "8 Pt at 2.74 Å and 4 Fe at 2.77 Å [cuboctahedron]", "Pt3": "4 Fe at 2.74 Å and 8 Pt (4 at 2.74 and 4 at 2.75 Å) [cuboctahedron]", "Pt4": "2 Fe at 2.72 Å, 8 Pt (4 at 2.74 and 4 at 2.75 Å) and 2 Co at 2.75 Å [cuboctahedron]"}, "shortest_distances_of_other_pairs_Å": {"Fe–Co": 3.85, "Fe–Fe": 3.87, "Co–Co": 3.87}, "lowest_mixture_of_other_formulas": [{"formula": "FePt5", "space_group": "Cmmm", "share_of_atoms": 0.375, "formation_energy_eV_per_atom": -0.225, "structure_is_from": "OQMD"}, {"formula": "FeCo2Pt6", "space_group": "Fmmm", "share_of_atoms": 0.375, "formation_energy_eV_per_atom": -0.228, "structure_is_by_analogy": true}, {"formula": "FePt3", "space_group": "Pm-3m", "share_of_atoms": 0.25, "formation_energy_eV_per_atom": -0.297, "structure_is_from": "the Materials Project"}], "energy_above_that_mixture_meV_per_atom": 0}, "notes_on_the_results": {"notes": ["In its magnetic order, a distortion strains the crystal by up to 0.4% and shifts atoms by up to 0.01 Å, which is averaged out in the structure that is given."]}, "run_times": {"relaxation_and_ground_state": ["The learned potential PET-OMat, first guess at the structure, which DFT may not use (12 atoms): 9 s on 4 vCPUs (Intel Xeon).", "Our DFT code, r²SCAN single point, 9 runs (12 atoms): from 16 s (243 k-points, light settings) to 47 s (243 k-points, spin-polarised, light settings) on 4 vCPUs (Intel Xeon), summing to 5.0 min.", "Our DFT code, r²SCAN single point, 14 runs (spin-polarised): from 9 s (24 atoms, 100 k-points, light settings) to 1.7 min (24 atoms, 300 k-points) on 16 vCPUs, summing to 6.1 min.", "Our DFT code, r²SCAN relaxation, 3 runs (spin-polarised): from 13 s (12 atoms, 256 k-points, 5 steps) to 80 s (24 atoms, 120 k-points, 4 steps) on 16 vCPUs, summing to 2.7 min.", "Our DFT code, r²SCAN single point with band energies (24 atoms, 300 k-points, bands at 120 k-points, spin-polarised): 2.7 min on 16 vCPUs (Intel Xeon).", "Our DFT code, r²SCAN single point with density of states (24 atoms, 64 k-points, 512-point k-mesh for the density of states, spin-polarised): 33 s on 16 vCPUs (AMD EPYC).", "Our DFT code, r²SCAN+SOC single point with density of states (24 atoms, 64 k-points, 512-point k-mesh for the density of states): 2.3 min on 16 vCPUs (AMD EPYC).", "Together these used 4.2 vCPU-hours."]}}